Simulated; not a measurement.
{"formula": "CoPtZnAl", "space_group": "F-43m", "property": "optical response and colour of a metal", "method": {"name": "r²SCAN", "program": "dft", "known_error": "In our tests on 21 metals, its reflectance near 633 nm missed the measured one by 4 percentage points in the median, but by 19 to 28 in copper, TiN and AuAl₂, and in an earlier test by 38 in VN."}, "notes": ["The spectrum is that of independent particles, without local fields or spin–orbit coupling. The free electrons' damping isn't calculated, but taken as 0.1 eV. The transitions between bands are smeared by 0.1 eV, and their lifetimes, which would smooth peaks and dips, are left out.", "A reflectance is a flat surface's at normal incidence, and the colour is that of its mirror reflection in daylight. They and ε are means over polarisations. The film is free-standing and has that mean ε, and the sunlight is AM1.5G. The sphere is far smaller than the wavelength, and a value for a range is a mean over photon energy.", "These are the figures of the magnetic order that is given, and can change much with that order. The plasma energy and colour can be far off if the moments are false. Its magnetic order, with its orbitals, has less symmetry than the structure, and so adds to any difference between polarisations. Domains, or warmth, would average that part out.", "The lowest plasmon is taken as the first energy at which ε₁ rises through zero with an ε₂ under 2, or under 5 if that zero is sharp. The strongest peak of energy loss can lie far higher. Over 8 eV ε₁ often grazes zero, so the plasmon can be many eV wide, and another zero could have counted. Its energy hasn't been tested against measurement.", "The remaining notes are on the crystal's structure and ground state.", "r²SCAN puts the magnetic metals Cr, Fe and Co too low in energy beside many of their compounds, so one that has been made can seem unstable, most of all where that element is among its competing phases.", "r²SCAN can give a metal moments that are too large, or that the real one lacks, and can choose the wrong order."], "caution": "The crystal's structure or ground state is in some doubt; see the notes after the results.", "values": {"unscreened_plasma_energy_of_free_electrons_eV": 4.3, "lowest_plasmon_eV": 19.66, "interband_onset_eV": null, "reflectance_percent": {"450 nm": 53, "550 nm": 66, "633 nm": 68, "650 nm": 68}, "permittivity_at_633_nm": {"ε1": -13, "ε2": 28}, "interband_ε2": {"0.5 eV": 40, "0.75 eV": 42, "1 eV": 37, "1.25 eV": 28, "1.5 eV": 27, "2 eV": 25, "3 eV": 8.8, "5 eV": 7.0}, "plasmonic_quality_−ε1/ε2_at_633_nm": 0.46, "colour_CIELAB": {"L*": 85, "a*": -1, "b*": 11, "C*": 11}, "sunlight_absorbed_by_an_opaque_piece_percent": 38, "daylight_through_a_10_nm_film_percent": 23, "width_of_hyperbolic_range_eV": null, "absorption_of_a_small_sphere_in_water_um2_per_um3": {"400 to 700 nm": 20, "700 to 1350 nm": 4.4}, "mean_interband_ε2_from_800_to_2500_nm": 35}, "structure": {"cell": {"a": 5.948}, "sites": [["Co", "4a", 0, 0, 0], ["Pt", "4b", 0.5, 0.5, 0.5], ["Zn", "4c", 0.25, 0.25, 0.25], ["Al", "4d", 0.75, 0.75, 0.75]], "relaxed_in": "r²SCAN", "starting_structure": "a calculated one from the Open Quantum Materials Database"}, "ground_state": {"method": "r²SCAN", "program": "dft", "energy_above_hull_meV_per_atom": 14, "magnetic_order": "antiferromagnetic"}, "notes_on_the_results": {"notes": ["The free electrons' plasma energy is 4.30 eV (4.4 along c, 4.2 at 3° from b and 4.2 at 3° from a). The mean ε₁ first rises through zero at 1.35 eV, but with an ε₂ of 27 that is too damped to count as a plasmon. The lowest zero that is sharp, or has little loss, is the plasmon at 19.66 eV.", "Up to 8 eV, the mean ε₂ of the transitions between bands has local peaks of 36 at 1.8 eV and 8.5 at 4.5 eV. It is already over 1 at 0.3 eV, the lowest energy that is looked at, so no onset is given. A clear window, in which it stays under 1 just above the plasmon, is looked for only where the plasmon lies under 5 eV.", "At 633 nm, depending on the polarisation, the reflectance runs from 68 to 70%, a contrast of 3 points by the unrounded values.", "Between 0.5 and 5 eV, a small sphere of it in water absorbs with its most prominent peak at 3.44 eV, where its cross-section for each volume is 49 μm² per μm³ and ε is −1.4 + 6.2i for the polarisation that absorbs most. The sphere's plasmon needs ε₁ near −3.5 and a small ε₂.", "From 0.84 eV to 1.46 eV, ε₁ is negative for one polarisation and positive for another, and that is the widest of several such stretches. But to count as hyperbolic it has to be larger in size than ε₂ in both, and no such range is 0.05 eV wide. Within that stretch it comes nearest at 0.96 eV, where ε is −15 + 48i along b and 6.9 + 28i along c.", "The order of its spins splits polarisations that the structure makes alike, so its contrast between polarisations and any hyperbolic range may owe something to that order, and aren't given as values.", "The remaining notes are on the crystal's structure and ground state.", "In its magnetic order, a distortion strains the crystal by up to 1.9%, which is averaged out in the structure that is given."]}, "run_times": {"this_property": ["r²SCAN single point with independent-particle optics (16 atoms, 1,024 k-points, 208 bands, k·p interpolation between the k-points, spin-polarised): 3.9 min on 16 vCPUs (AMD EPYC)."]}}